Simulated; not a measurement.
{"material": "amorphous Hf₄₅Mg₃₉Zr₁₆ oxynitride with 7% N", "nominal_atomic_percent": {"Hf": 17.61, "Mg": 15.26, "N": 4.26, "O": 56.61, "Zr": 6.26}, "how_its_cells_were_made": "The learned potential PET-MAD-S 1.6 cooled 6 melts of about 98 atoms (starting temperature 4100 to 4400 K) at 91 to 830 K/ps, with its pressure corrected to DFT's, to 45% of their starting temperature, and then to 300 K in a few ps. VASP, in r²SCAN+rVV10 without spin, then relaxed each glass's atoms and volume at 0 K. Springs kept the hot anions from pairing. So fast a quench leaves more disorder than a real glass has, and the composition may really crystallise or unmix.", "cells": 6, "density": {"method": "The volume that VASP's r²SCAN+rVV10 gave after the learned potential's quench.", "known_error": "It was 4% from the measured density (root mean square) in 45 oxide glasses and dense films.", "g_per_cm3": 6.85}, "thermal_conductivity": {"method": "Calculated by the harmonic theory of Allen and Feldman, in r²SCAN+rVV10 without spin, by our plane-wave PAW DFT code. That relaxed each cell's atoms again at its volume, to 0.003 eV/Å, and found its force constants by perturbation theory, at 500 eV and Γ. They were interpolated to 4×4×4 wavevectors, with the long-ranged forces of the Born charges. A mode's diffusivity sums its couplings to the others by the heat flux, and we gave that sum's delta function a Gaussian's standard deviation of 1.2 meV, which is four spacings of the lower half of the modes. The modes have Bose–Einstein statistics, and the structure is frozen at every temperature. Anharmonicity, the long free paths of sound waves, any electrons' heat and a film's interfaces are left out.", "known_error": "It usually reads low, and it failed its check on films. For about 55 bulk oxide glasses at room temperature, it gave a median 0.8 of the measured value, and 0.65 to 1.1 for eight in ten. About a quarter of those were measured as diffusivities, which we multiplied by our own heat capacities. For 19 oxide and nitride films the median was 0.8 too, but that range was 0.5 to 1.6, and it predicted the changes between one laboratory's films no better than assuming none. In–Zn and In–Ga–Zn oxides read 0.45 to 0.75, and no oxide of Hf or Zr could be checked. Other temperatures are nearly unchecked, and the cold values can be much lower still, as Si₃N₄'s was at 100 K.", "numerical_tests": "In tests on three to fourteen oxide cells each, other k-points, a higher cutoff or HSE06 moved the value at 300 K by under 2%. Twice the atoms moved Al₂O₃'s by 2%, and SiO₂'s by −1 ± 8%. VASP's force constants, with our own sum, agreed within 3% in two cells.", "cautions": ["Some of these results are doubtful; see the notes after them."], "at_300_k_w_per_m_k": 0.866, "its_standard_error_over_the_cells": 0.01, "by_cell_at_300_k_w_per_m_k": {"1": 0.878, "2": 0.837, "3": 0.844, "4": 0.851, "5": 0.912, "6": 0.872}, "thermal_diffusivity_at_300_k_mm2_per_s": 0.339, "by_temperature_w_per_m_k": {"100 K": 0.402, "150 K": 0.577, "200 K": 0.707, "250 K": 0.8, "300 K": 0.866, "400 K": 0.946, "500 K": 0.99, "600 K": 1.02}, "notes_on_the_results": {"cautions": ["In cell 1, the Bragg reflections are near or over our limit for a glass, so there may be some crystalline order."]}}, "minimum_thermal_conductivity": {"method": "Cahill and Pohl's formula, for comparison, with the speeds of sound from Voigt's averages of VASP's r²SCAN+rVV10 elastic constants. For those a learned potential proposed how the ions follow a strain.", "known_error": "For about 75 oxides and nitrides, the value at 300 K was a median 1.0 times the measured one, and 0.7 to 1.6 for eight in ten. Such cells' Young's moduli average about a fifth under the measured ones, so the speeds are probably a tenth low.", "longitudinal_and_transverse_speeds_km_per_s": [5.39, 2.79], "at_300_k_w_per_m_k": 1.0, "at_high_temperature_w_per_m_k": 1.2}, "thermodynamics": {"method": "Our harmonic sums over the same r²SCAN+rVV10 modes of our DFT code, at constant volume.", "known_error": "They weren't checked against measurements. They leave out anharmonicity, expansion, the glass transition and the configurational entropy.", "heat_capacity_j_per_g_k": {"100 K": 0.144, "150 K": 0.225, "200 K": 0.29, "250 K": 0.338, "300 K": 0.373, "400 K": 0.417, "500 K": 0.442, "600 K": 0.456}, "vibrational_entropy_at_300_k_j_per_k_and_mole_of_atoms": 19.0, "zero_point_energy_mev_per_atom": 68.8}, "vibrations": {"method": "Our sums over the same harmonic r²SCAN+rVV10 modes and Allen–Feldman diffusivities of our DFT code, with the cells pooled. A participation ratio is 1 where all atoms share a mode's energy equally.", "known_error": "They weren't checked against measurements. In four cells of various glasses, VASP's wavenumbers agreed within about 5 cm⁻¹ (root mean square). So small a cell describes the lowest band poorly, and overstates a localised mode's participation ratio.", "columns": ["per cent of the modes", "their mean diffusivity in mm²/s", "per cent of the conductivity at 300 K", "their mean participation ratio at Γ", "per cent of the infrared intensity at Γ, by the Born charges of every cell"], "by_wavenumber_per_cm": {"0 to 50": [1.3, 0.999, 5.2, 0.13, 0.2], "50 to 100": [6.7, 0.506, 13.0, 0.21, 0.8], "100 to 150": [8.7, 0.383, 12.6, 0.24, 1.5], "150 to 200": [8.1, 0.352, 10.5, 0.33, 3.3], "200 to 250": [8.0, 0.334, 9.5, 0.38, 7.4], "250 to 300": [7.7, 0.315, 8.3, 0.38, 8.4], "300 to 350": [8.1, 0.311, 8.1, 0.38, 12.1], "350 to 400": [7.9, 0.317, 7.5, 0.38, 12.4], "400 to 450": [7.9, 0.305, 6.8, 0.37, 15.5], "450 to 500": [7.5, 0.283, 5.5, 0.35, 12.9], "500 to 550": [7.1, 0.262, 4.4, 0.32, 10.3], "550 to 600": [6.0, 0.245, 3.2, 0.29, 5.6], "600 to 650": [4.8, 0.224, 2.1, 0.26, 4.3], "650 to 700": [3.4, 0.207, 1.2, 0.23, 1.6], "700 to 750": [3.3, 0.235, 1.2, 0.21, 1.8], "750 to 800": [2.6, 0.178, 0.6, 0.13, 1.4], "800 to 850": [0.7, 0.085, 0.1, 0.07, 0.4], "850 to 900": [0.1, 0.024, 0.0, 0.02, 0.1]}}, "dielectric_response": {"method": "Perturbation theory in r²SCAN+rVV10 by our DFT code, on a shifted 2×2×2 mesh, with the ions' part from the harmonic modes at Γ. One soft mode can dominate that part in a cell, so these are medians over every cell.", "known_error": "These weren't themselves checked against measurements. In 356 oxide cells both constants were a median 2% above those of a method in VASP, whose static constant erred by about 25% against measured oxides. That one was 1.6 to 1.8 times too high for five of nine films with much La or Zr, and only 0.4 to 0.6 of the four highest measured constants, those of Nb₂O₅, SrTa₂O₆, LaLuO₃ and a bismuth borate.", "electronic_dielectric_constant": 4.06, "static_dielectric_constant": 19.2, "mean_born_charges_e": {"Hf": 4.75, "Mg": 2.13, "N": -2.96, "O": -2.36, "Zr": 4.84}}, "notes_on_the_results": {"remarks": ["1 of the 6 melts showed Bragg peaks at first, and ended amorphous only when cooled again, faster."]}, "run_times": ["r²SCAN+rVV10 relaxation, perturbation theory with a field and Allen–Feldman sums in our DFT code, 6 runs (97 to 100 atoms): 532 to 689 s each on 16 vCPUs (AMD EPYC)."]}